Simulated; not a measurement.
{"formula": "AgSn4Se5", "space_group": "I4/m", "property": "Bader charges", "method": {"name": "r²SCAN+rVV10, with Bader's analysis of the density", "program": "our DFT code", "known_error": "In our tests on over 100 crystals, our DFT code's and VASP's mean charges of an element differed by 0.01 e in the median, and by about 0.3 e at most, in perchlorates, where our DFT code's match a calculation with all the electrons."}, "notes": ["A Bader charge is not an oxidation state: in a salt it's usually smaller, and in an alloy it also counts how the atoms share the space.", "Our own script averages the atoms' charges, and gives any maximum of the density on a bond between two like atoms of a non-metal or metalloid to those atoms.", "Electrons between the atoms, as in an electride, count as an atom's unless the density has a maximum there.", "The values leave out spin–orbit coupling."], "structure": {"cell": {"a": 9.29, "c": 5.826}, "sites": [["Ag", "2a", 0, 0, 0], ["Sn", "8h", 0.2017, 0.4051, 0], ["Se", "2b", 0, 0, 0.5], ["Se", "8h", 0.0966, 0.7021, 0]], "relaxed_in": "r²SCAN+rVV10", "starting_structure": "a calculated one from the Alexandria database"}, "values": {"mean_charges_e": {"Ag": 0.39, "Sn": 0.96, "Se": -0.85}, "mean_basin_volumes_Å3": {"Ag": 20.5, "Sn": 22.2, "Se": 28.5}}, "ground_state": {"method": "r²SCAN+rVV10", "program": "our DFT code", "energy_above_hull_meV_per_atom": 35, "magnetic_order": "none"}, "run_times": {"this_property": ["Our DFT code, r²SCAN+rVV10 single point with Bader charges (10 atoms, 360 k-points): 12 s on 16 vCPUs (AMD EPYC)."]}}